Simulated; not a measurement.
{"formula": "TiPdSi", "space_group": "Pnma", "property": "Seebeck coefficient against doping and temperature", "of": {"carriers": "electrons"}, "method": {"name": "Boltzmann equation at a constant relaxation time, on r²SCAN's bands with spin–orbit coupling", "program": "The DFT code and BoltzTraP2 26.3.1", "known_error": "In our tests on six undoped semimetals at 300 K, it had the wrong sign in four, and missed the measured coefficients by 9 to 177 μV/K. In later tests with the DFT code on ScAs and WSi₂, whose bands overlap by over 1 eV, it had the right signs, and missed their small coefficients by up to 7 μV/K. Our only test on a doped crystal whose bands overlap by over 0.1 eV in r²SCAN was Cu₃SbSe₄, which is really a semiconductor, and there it missed measured coefficients by up to 340 μV/K."}, "notes": ["BoltzTraP2 interpolated the bands from 702 k-points that symmetry leaves distinct, and misses further points near the edges by about 5 meV.", "Each mass is that of one parabolic band with as many electrons and the same conductivity or Seebeck coefficient. Those are of the electrons alone, and count the undoped crystal's own among them.", "The values without an axis are for grains of all orientations side by side.", "While one sign of carrier conducts, the coefficient depends on how the relaxation time changes with energy, and not on its length. The second set of values has scattering in proportion to the density of states, which in doped crystals missed measurements by more, nearly always falling short, and sometimes had the wrong sign. Among undoped semimetals it had the measured sign in CoSi, NbP, NbAs, TaAs and ScAs, but on r²SCAN's bands not in Fe₂VAl.", "Doping only moves the Fermi level in the static crystal's bands, which is crude at 10²¹ per cm³. Phonon drag and polarons are left out, and whether the crystal can be so doped or so heated isn't calculated."], "caution": "Some of these results are doubtful; see the notes after them.", "values": {"net_doping_per_cm3": [1e+18, 1e+19, 1e+20, 1e+21], "seebeck_coefficient_microvolt_per_K": {"300 K": [36, 35, 21, -38], "600 K": [23, 22, 13, -54], "900 K": [12, 12, 7, -36]}, "seebeck_coefficient_with_scattering_by_density_of_states_microvolt_per_K": {"300 K": [-32, -32, -32, 9], "600 K": [-26, -26, -24, 5], "900 K": [-15, -15, -14, 1]}, "seebeck_coefficient_by_axis_microvolt_per_K": {"a": {"300 K": [63, 62, 48, -50], "600 K": [51, 50, 40, -55], "900 K": [32, 31, 26, -26]}, "b": {"300 K": [10, 9, -1, -31], "600 K": [2, 1, -6, -47], "900 K": [10, 9, 5, -30]}, "c": {"300 K": [47, 45, 28, -38], "600 K": [24, 23, 14, -61], "900 K": [-2, -2, -7, -50]}}, "conductivity_over_relaxation_time_1e18_per_ohm_m_s": {"300 K": [21, 21, 20, 34], "600 K": [29, 29, 28, 34], "900 K": [37, 37, 37, 39]}, "conductivity_over_relaxation_time_by_axis_1e18_per_ohm_m_s": {"a": {"300 K": [18, 17, 16, 25], "600 K": [24, 24, 23, 26], "900 K": [32, 32, 32, 32]}, "b": {"300 K": [27, 27, 26, 44], "600 K": [34, 34, 34, 42], "900 K": [42, 42, 42, 45]}, "c": {"300 K": [20, 20, 19, 33], "600 K": [28, 28, 28, 33], "900 K": [36, 36, 36, 39]}}, "undoped_seebeck_coefficient_microvolt_per_K": {"300 K": 36, "600 K": 23, "900 K": 12}, "undoped_seebeck_coefficient_with_scattering_by_density_of_states_microvolt_per_K": {"300 K": -32, "600 K": -26, "900 K": -15}, "undoped_seebeck_coefficient_by_axis_microvolt_per_K": {"a": {"300 K": 63, "600 K": 51, "900 K": 32}, "b": {"300 K": 10, "600 K": 2, "900 K": 10}, "c": {"300 K": 47, "600 K": 24, "900 K": -2}}, "undoped_conductivity_over_relaxation_time_1e18_per_ohm_m_s": {"300 K": 21, "600 K": 29, "900 K": 37}, "undoped_conductivity_over_relaxation_time_by_axis_1e18_per_ohm_m_s": {"a": {"300 K": 18, "600 K": 24, "900 K": 32}, "b": {"300 K": 27, "600 K": 34, "900 K": 42}, "c": {"300 K": 20, "600 K": 28, "900 K": 36}}, "undoped_carriers_of_each_sign_per_cm3": {"300 K": 2e+20, "600 K": 3.9e+20, "900 K": 7.3e+20}, "fermi_level_above_the_conduction_band_bottom_eV": {"300 K": [0.12, 0.12, 0.13, 0.26], "600 K": [0.14, 0.14, 0.15, 0.24], "900 K": [0.15, 0.15, 0.15, 0.21]}, "conductivity_mass_in_electron_masses": {"300 K": [0.5, 0.51, 0.53, 0.83], "600 K": [0.7, 0.7, 0.72, 0.97], "900 K": [1.1, 1.1, 1.1, 1.3]}, "seebeck_mass_in_electron_masses": {"300 K": [0.94, 0.95, 0.99, 1.3], "600 K": [1.2, 1.2, 1.3, 1.6], "900 K": [1.6, 1.6, 1.7, 1.9]}, "highest_power_factor_over_relaxation_time_1e10_W_per_m_K2_s": {"300 K": 4.9, "600 K": 9.8, "900 K": 4.9}, "doping_at_that_power_factor_per_cm3": {"300 K": 1e+21, "600 K": 1e+21, "900 K": 1e+21}, "seebeck_coefficient_at_that_power_factor_microvolt_per_K": {"300 K": -38, "600 K": -54, "900 K": -36}, "overlap_of_these_bands_eV": 0.21}, "structure": {"cell": {"a": 6.335, "b": 3.767, "c": 7.388}, "sites": [["Ti", "4c", 0.0293, 0.25, 0.1763], ["Pd", "4c", 0.1453, 0.25, 0.5622], ["Si", "4c", 0.2549, 0.25, 0.8741]], "relaxed_in": "r²SCAN", "starting_structure": "a calculated one from the Materials Project"}, "ground_state": {"method": "r²SCAN", "program": "dft", "energy_above_hull_meV_per_atom": 0, "magnetic_order": "none"}, "notes_on_the_results": {"notes": ["The undoped crystal's own electrons and holes change the coefficient by 10 μV/K or more up to 10²⁰ per cm³ at 300 K, up to 10²¹ at 600 K and up to 10²¹ at 900 K, and the second set's often at heavier doping and lower temperature too. Those values, of which some even have their sign reversed, hang on the overlap, and on giving electrons and holes the same relaxation time. HSE06 gives these bands no gap.", "The bands have an overlap of 0.21 eV, against an overlap of 0.21 eV without spin–orbit coupling. A narrow gap or an overlap can change much with the method, and these results with it.", "Within 0.3 eV of their bottom, the conduction bands have minima at a point near k = (0.38, 0, 0.4) (4 valleys) and at the zone-boundary point k = (0.5, 0, 0.5) (one valley, 0.02 eV higher). Here k is in the reciprocal axes of the conventional cell. Valleys with a barrier of under 15 meV between them count as one.", "If the real crystal has a gap, even HSE06 may leave it too narrow or closed, since the structure was relaxed without one, which can move the bonds that set it.", "The undoped values hang on the overlap, and the coefficient above all on the assumption that electrons and holes have the same relaxation time. At 300, 600 and 900 K the two sets disagree even in its sign, so the bands alone don't settle it.", "The highest power factor is sought among the dopings of 10¹⁷ to 10²¹ per cm³ that give the coefficient the carriers' own sign, and leave the Fermi level within 0.5 eV of the overlap. At 300, 600 and 900 K it is still rising at one of those limits. At 300, 600 and 900 K its coefficient is under 100 μV/K in size, so the carriers' own conduction of heat would leave a poor thermoelectric."]}, "run_times": {"this_property": ["r²SCAN+SOC single point with band energies, 4 runs (12 atoms, 320 k-points): from 37 s (bands at 52 k-points) to 66 s (bands at 258 k-points) on 16 vCPUs (AMD EPYC), summing to 3.6 min.", "BoltzTraP2, band interpolation and Boltzmann transport (12 atoms, 16 bands, 702 irreducible k-points): 24 s on 4 vCPUs (Intel Xeon).", "BoltzTraP2, band interpolation and search for valleys (12 atoms, 16 bands, 702 irreducible k-points): 18 s on 4 vCPUs (Intel Xeon).", "Together these used 61 vCPU-minutes."]}}